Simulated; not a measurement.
{"formula": "Ba2Y2O5", "space_group": "C2/m", "property": "point defect", "of": {"defect": "Zr on Y's site"}, "method": {"name": "HSE06 supercell at one k-point, with the atoms held where r²SCAN left them after a search in PBEsol, and corrected for its size", "program": "VASP 6.6.1, with our DFT code for the band gap and the permittivities, and pydefect 0.10.1 for the correction", "known_error": "Twenty donors' levels were 0.13 eV from measured ones on average, but the eight deeper than 0.1 eV were 0.3 off and the worst 1.2."}, "notes": ["Charges from +1 to −1 were calculated, in a supercell of 72 atoms whose images lie 11.1 Å apart. There, at one mean-value k-point, away from Γ, VASP relaxed ten defect structures with PBEsol, and then, with r²SCAN, the best at each charge that the defect held. A relaxation stops, often at its first step in the second functional, once it is predicted to gain under 4 meV more in the first or 8 meV in the second, and that gain is counted. One that runs out of steps may have up to 50 meV left. The size correction (after Kumagai and Oba) uses a static permittivity of 13.9 to 19.9 by axis.", "Only the nearest neighbours are listed, so longer bonds may be left out.", "The remaining notes are on the crystal's structure and ground state.", "The gap in r²SCAN is typically 20 to 30% too narrow, by our tests."], "caution": "Some of these results are doubtful; see the notes after them.", "structure": {"cell": {"a": 12.346, "b": 4.299, "c": 7.082, "beta": 123.71}, "sites": [["Ba", "4i", 0.3702, 0, 0.0214], ["Y", "4i", 0.1125, 0, 0.4132], ["O", "2a", 0, 0, 0], ["O", "4i", 0.1133, 0, 0.7265], ["O", "4i", 0.3442, 0, 0.6188]], "relaxed_in": "r²SCAN", "starting_structure": "a calculated one from the Alexandria database"}, "values": {"host_band_gap_eV": 4.35, "stable_charges": [1, 0], "transition_levels": [{"charges": "+1/0", "above_valence_band_eV": 4.31, "below_conduction_band_eV": 0.04, "kind": "shallow donor"}]}, "ground_state": {"method": "r²SCAN", "program": "our DFT code", "energy_above_hull_meV_per_atom": 56, "magnetic_order": "none"}, "notes_on_the_results": {"notes": ["VASP then ran HSE06 on two of the defect's structures and on the perfect cell, with the atoms held. Those are the states that were stable in r²SCAN or might become so, with any other spin that lay lowest in PBEsol but that neither of the two could hold, and the hybrid hasn't tested any other charge. The valence-band top is the perfect cell's highest level, moved by r²SCAN's step from its k-point to the true top, and the gap of 4.3 eV is HSE06's by our DFT code.", "As the Fermi level rises through the gap, the defect's charge goes from +1 to 0. (+1/0) is shallow: no deeper state of its electron was found, and a hydrogen-like model with a calculated band mass of 0.69 free-electron masses binds it by roughly 0.035 eV. No negative state was found to be stable in the gap.", "Counting from the valence-band top, the study from r²SCAN's energies, in the same gap, has (+1/0) shallow, about 0.035 eV from the conduction-band bottom by a hydrogen-like model.", "At a charge of +1, it has 6 O at 2.08 to 2.25 Å, where Y had 6 O at 2.21 to 2.45 Å.", "In HSE06 some of the charge is in a band at a charge of 0, so that state is left out.", "Where Zr has a partly filled d or f shell, its levels are less sure, since its structures and spins come from semilocal functionals, and a hybrid too can misplace such a shell. At a charge of −1 the extra electrons spread widely from each of the search's usual starting structures that settled in PBEsol, whose conduction band lies too low. So four distorted starting structures were relaxed again at a k-point where that band lies 0.55 eV higher. None gave a settled structure with those electrons localised in the gap. A DX centre isn't ruled out.", "These further numbers aren't settled. A state at a charge of 0 isn't counted, since some of the charge is in a band. If it is counted, then by HSE06's own states, at +1 and 0, (+1/0) lies 0.09 eV below the conduction-band bottom. The energy of so spread an electron depends on the cell. At its one k-point, the perfect crystal's lowest empty level lies 0.13 eV above the conduction-band bottom, and the electron gains up to 0.10 eV by exchange with itself.", "A shallow level's depth isn't the hybrid's own, since the model takes its mass and permittivity from the study in r²SCAN. HSE06 often makes so wide a gap too narrow, by a few tenths of an eV or, in the widest, by over 2 eV, so levels may lie further from one edge or both than is given, and one just inside the true gap may be missed.", "The remaining notes are on the crystal's structure and ground state.", "Another structure of this formula, one built by analogy in space group Pbam, lies 5 meV per atom below the crystal."]}, "run_times": {"this_property": ["Our DFT code, r²SCAN single point (9 atoms, 72 k-points): 7 s on 4 vCPUs (Intel Xeon Platinum 8488C).", "Our DFT code, HSE06 single point with band energies (9 atoms, 36 k-points, bands at 3 k-points): 29 s on 16 vCPUs (AMD EPYC).", "Our DFT code, r²SCAN single point with band energies (9 atoms, 135 k-points, bands at 4 k-points): 6 s on 4 vCPUs (AMD EPYC 9R45).", "Our DFT code, r²SCAN DFPT Γ-point phonons, permittivity and Born charges with their ground state (9 atoms, 72 k-points, further k-points of its own for the field's response): 19 s on 16 vCPUs (AMD EPYC).", "pydefect, finite-size charge corrections, 13 runs: 2 to 3 s each on 4 vCPUs (Intel Xeon), summing to 27 s.", "Its runs, timed or not, include those on the perfect crystal, and the semilocal search for the defect's structures."]}}